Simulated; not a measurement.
{"formula": "CaInGe", "space_group": "C2/m", "property": "Bader charges", "method": {"name": "r²SCAN, with Bader's analysis of the density", "program": "our DFT code", "known_error": "In our tests on over 100 crystals, our DFT code's and VASP's mean charges of an element differed by 0.01 e in the median, and by about 0.3 e at most, in perchlorates, where our DFT code's match a calculation with all the electrons."}, "notes": ["A Bader charge is not an oxidation state: in a salt it's usually smaller, and in an alloy it also counts how the atoms share the space.", "Our own script averages the atoms' charges, and gives any maximum of the density on a bond between two like atoms of a non-metal or metalloid to those atoms.", "Electrons between the atoms, as in an electride, count as an atom's unless the density has a maximum there."], "caution": "The crystal's structure or ground state is in some doubt; see the notes after the results.", "structure": {"cell": {"a": 11.231, "b": 4.329, "c": 7.353, "beta": 124.65}, "sites": [["Ca", "4i", 0.0672, 0, 0.3278], ["In", "4i", 0.3373, 0, 0.9267], ["Ge", "4i", 0.3394, 0, 0.3144]], "relaxed_in": "r²SCAN", "starting_structure": "a calculated one from the Alexandria database"}, "values": {"mean_charges_e": {"Ca": 1.36, "In": -0.17, "Ge": -1.19}, "mean_basin_volumes_Å3": {"Ca": 15.1, "In": 28.1, "Ge": 30.3}}, "ground_state": {"method": "r²SCAN", "program": "our DFT code", "energy_above_hull_meV_per_atom": 55, "magnetic_order": "none"}, "notes_on_the_results": {"notes": ["The remaining notes are on the crystal's structure and ground state.", "Another structure of this formula, one built by analogy with a form of CaGaGe, in space group P6_3/mmc, lies 6 meV per atom below the crystal."]}, "run_times": {"this_property": ["Our DFT code, r²SCAN single point with Bader charges (6 atoms, 672 k-points): 26 s on 4 vCPUs (AMD EPYC)."]}}